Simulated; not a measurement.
{"formula": "LaIr2B2", "space_group": "Fddd", "property": "plasma frequency and Fermi velocity", "method": {"name": "r²SCAN", "program": "The DFT code and BoltzTraP2 26.3.1", "known_error": "In our tests on 28 metals, its plasma frequencies missed the measured ones by 13% in the median and were mostly too high, most of all in the magnets Fe and FeSn, at 1.7 and 2.6 times the measured."}, "notes": ["BoltzTraP2 interpolated the bands from 636 irreducible k-points. The sums over the Fermi surface are at 300 K, without spin–orbit coupling. The plasma frequency is Drude's, unscreened. All electrons are taken to have one mean free path λ, which isn't calculated. Correlations that make electrons heavier are left out."], "values": {"plasma_frequency_eV": 3.68, "rms_fermi_velocity_1e5_m_per_s": 4.37, "resistivity_times_mean_free_path_1e-16_ohm_m2": 17.4, "lowest_plasma_frequency_eV": 2.95, "highest_plasma_frequency_eV": 4.47, "resistivity_times_mean_free_path_along_best_axis_1e-16_ohm_m2": 12.6, "resistivity_times_mean_free_path_along_worst_axis_1e-16_ohm_m2": 23.6}, "structure": {"origin_choice": 2, "cell": {"a": 6.139, "b": 9.424, "c": 10.602}, "sites": [["La", "8a", 0.125, 0.125, 0.125], ["Ir", "16g", 0.125, 0.125, 0.494], ["B", "16f", 0.125, 0.448, 0.125]], "relaxed_in": "r²SCAN", "starting_structure": "a calculated one from the Open Quantum Materials Database"}, "ground_state": {"method": "r²SCAN", "program": "dft", "energy_above_hull_meV_per_atom": 0, "magnetic_order": "none"}, "notes_on_the_results": {"notes": ["The plasma frequency is 4.47 eV along a, 3.44 along b and 2.95 along c, with a root mean square of 3.68.", "The resistivity times λ is 12.6 × 10⁻¹⁶ Ω m² along a, 19.8 along b and 23.6 along c, with a harmonic mean of 17.4."]}, "run_times": {"this_property": ["r²SCAN single point with band energies, 5 runs (10 atoms, 7×7×7 k-mesh): from 6 s (bands at 240 k-points) to 27 s (bands at 636 k-points) on 16 vCPUs, summing to 62 s.", "BoltzTraP2, band interpolation and Boltzmann transport, 3 runs (10 atoms, 5 bands): from 3 s (99 irreducible k-points) to 5 s (636 irreducible k-points) on 4 vCPUs (AMD EPYC), summing to 12 s.", "Together these used 17 vCPU-minutes."]}}